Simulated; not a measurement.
{"formula": "Sr11Sb10", "space_group": "I4/mmm", "property": "band gap", "method": {"name": "HSE06, without phonons or spin–orbit coupling", "program": "dft", "known_error": "In our tests HSE06 closed several narrow gaps, of up to 0.3 eV, and an optical one of 0.75 eV. A zero can also be false where the real crystal has a lower symmetry."}, "notes": ["The remaining notes are on the crystal's structure and ground state.", "A real form can lie above another if it is made at high pressure or temperature. DFT can also misrank two forms, as r²SCAN puts rutile above anatase, and hcp Co above bcc."], "caution": "The crystal's structure or ground state is in some doubt; see the notes after the results.", "structure": {"cell": {"a": 12.534, "c": 18.165}, "sites": [["Sr", "4e", 0, 0, 0.3379], ["Sr", "8h", 0.1681, 0.1681, 0], ["Sr", "16n", 0, 0.2518, 0.1886], ["Sr", "16n", 0, 0.3354, 0.3961], ["Sb", "4d", 0, 0.5, 0.25], ["Sb", "4e", 0, 0, 0.1248], ["Sb", "8h", 0.3818, 0.3818, 0], ["Sb", "8i", 0.3512, 0, 0], ["Sb", "16m", 0.2092, 0.2092, 0.3205]], "relaxed_in": "r²SCAN+rVV10", "starting_structure": "a measured one from the Crystallography Open Database"}, "values": {"band_gap_eV": 0.0, "sizes_of_the_largest_moments_within_atomic_spheres_μB": {"Sb": 0.12}}, "ground_state": {"method": "r²SCAN+rVV10", "program": "dft", "energy_above_hull_meV_per_atom": 14, "band_gap_eV": 0.0, "band_gap_with_spin_orbit_eV": 0.0, "magnetic_order": "ferromagnetic", "kind_of_order_is_decided_in_this_method": false}, "notes_on_the_results": {"notes": ["Neither spin has a gap at the Fermi level in HSE06.", "The remaining notes are on the crystal's structure and ground state.", "Another structure of this formula, one built by analogy with a form of Ba₁₁Sb₁₀, in space group Immm, lies 13 meV per atom below the crystal.", "The magnetic order is undecided, since a rougher run with opposed spins, which are slight within the atomic spheres, ended near or below parallel spins and wasn't followed up. DFT often gives a metal weak moments that the real one lacks, so this one's may not be real."]}, "run_times": {"this_property": ["HSE06 single point with band energies (42 atoms, 4 k-points, bands at 3 k-points, spin-polarised): 84 s on 32 vCPUs (AMD EPYC)."]}}